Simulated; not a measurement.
{"material": "amorphous SiO₂/largely crystalline HfO₂ with an oxide layer of 75% Zr and 25% La", "family": "dipole layers between amorphous silica and largely crystalline hafnia", "design": {"dopant": "La", "codopant": "Zr", "share": 75}, "added_cations_1e14_per_cm2": {"La": 1.81, "Zr": 5.44}, "method": "Learned potentials made this structure. NEP89 quenched the two films, and PET-MAD relaxed them, and then, with every mass set to 25 u, melted the middle of the stack at 5000 K, held it at 3200 K for 4.5 ps, cooled it to 1400 K in 9 ps and then to 100 K, and relaxed it. r²SCAN at 500 eV (PAW, Γ point, dipole correction) then relaxed it for up to 12 steps, towards 0.12 eV/Å. Atoms tagged 0 stayed where the potentials put them, and those tagged 2 moved as one body. The undoped stacks' and crystalline oxides' values were calculated beforehand in the DFT code, with the same PAW files. A threshold shift is the vacuum step of a blank, which is the same stack with a layer of HfO₂, less this stack's.", "check_against_measurements": "This method missed its check: for six elements, differences between mean shifts were 0.32 V off, where 0.25 was allowed and predicting no change gives 0.44. That supports a large change's direction, and not its size. The other quantities are unchecked. No measured shift was compared for Zr.", "limits": "There is no silicon channel, gate metal or fixed charge, and the layer was put at the interface by hand. The potentials have no explicit long-range electrostatics. PET-MAD's energies favour large dipoles more than r²SCAN's do, so it probably exaggerates differences between layers. The slab's free faces can set its gap. The melt's height is fixed by an assumed volume for each oxide, which the added thickness mostly repeats.", "note": "This is one small glass. Its step scatters from glass to glass by 0.6 to 1.2 V, depending on the layer, so only the mean of many is a prediction. A state's shares are as the DFT code divides it among the atoms, and another division would give other shares.", "zero_of_the_shifts": "The blank only adds HfO₂ to HfO₂, which should shift nothing, yet its vacuum step lies 0.26 ± 0.05 V from that of the stack with no layer, for an unknown cause. So the zero of these shifts is unsure by about that much, and those from the blank were mostly more negative than the measured ones. This layer's mean shift is negative from the blank and positive from the stack with no layer, so the calculation doesn't show which way it moves a threshold.", "threshold_shift_of_all_cells_V": {"mean": -0.254, "standard_error": 0.067, "cells": 128, "mean_from_the_stack_with_no_layer": 0.01}, "r2SCAN": {"vacuum_step_hafnia_less_silica_eV": -1.639, "slab_gap_eV": 3.788, "highest_filled_state_shares": {"O": 0.95, "Si": 0.01, "Hf": 0.01, "Zr": 0.01, "La": 0.02}, "lowest_empty_state_shares": {"O": 0.4, "Si": 0.04, "Hf": 0.03, "Zr": 0.52, "La": 0.02}, "threshold_shift_V": 0.046, "largest_force_left_eV_per_angstrom": 0.831, "dopants": {"La": {"effective_coordination_number": 5.45, "oxygen_bond_angstrom": 2.455, "share_of_its_oxygens_on_Si": 0.42, "share_of_its_oxygens_on_Hf": 0.67}, "Zr": {"effective_coordination_number": 5.21, "oxygen_bond_angstrom": 2.073, "share_of_its_oxygens_on_Si": 0.52, "share_of_its_oxygens_on_Hf": 0.52}}, "Si_O_Si_bridges": 39, "oxygens_on_one_Si": 19, "O_O_bonds": 0}, "structure_from_the_learned_potentials": {"cell_angstrom": [10.5, 10.5, 29.0], "elements": "O O O Si O Si O Si O O O Si Si O Si O Si O O Si O O O Si Si O O O Si Si O Si O Si O Si O Si O Si O O Si O Si O O O O Si O O O O O O O O O O Si O Si O Si O O O O O Si O O O O O Hf O Hf Hf Hf Hf O O O O Hf O O Hf O O Hf O O Hf O O Hf O O O Hf O O O O Hf O Hf Hf O O O Hf O Hf O Hf O Hf O O Hf O O O O O O O O O O Hf Hf O Hf O Hf O O Hf O O O O O O Zr O O Zr La Zr O Zr O O O Zr O O O La O Zr", "tags": "00010110010111000001011011011100011010101001101101001010110000110101000111112111221121212222221222112111212122122211121211122221211211212212211211111111111111111111111", "positions_angstrom": [[5.747, 2.725, 7.566], [1.735, 3.892, 5.597], [0.318, 4.396, 7.744], [6.618, 2.704, 8.935], [6.294, 5.914, 7.426], [6.311, 6.305, 11.414], [2.57, 4.261, 9.476], [0.259, 4.372, 6.116], [9.318, 0.576, 5.335], [7.378, 8.759, 14.017], [5.131, 6.697, 5.33], [9.682, 9.819, 10.71], [1.091, 4.869, 9.129], [8.869, 2.517, 16.569], [8.843, 1.992, 5.996], [10.344, 5.91, 5.713], [7.461, 5.685, 8.528], [9.013, 8.357, 5.975], [1.593, 8.544, 7.699], [6.809, 10.331, 10.085], [6.5, 4.325, 5.375], [5.708, 9.23, 9.581], [9.69, 9.848, 12.305], [5.953, 2.95, 5.977], [1.504, 8.07, 9.253], [5.919, 7.695, 12.131], [3.918, 0.04, 8.562], [0.151, 4.395, 10.386], [1.159, 6.917, 13.605], [4.252, 8.973, 8.911], [9.634, 3.344, 5.506], [9.035, 6.769, 6.177], [1.346, 0.962, 8.368], [0.64, 4.441, 11.942], [4.472, 2.416, 12.371], [6.416, 5.857, 5.796], [0.331, 8.798, 10.109], [2.049, 9.017, 6.217], [7.106, 1.146, 9.093], [10.226, 0.905, 8.399], [7.018, 6.406, 9.924], [4.352, 7.884, 7.669], [3.193, 3.701, 6.325], [1.224, 6.485, 9.174], [5.876, 8.215, 13.715], [0.735, 9.336, 5.359], [3.013, 8.416, 9.832], [7.428, 5.584, 12.38], [9.304, 1.963, 7.565], [5.968, 2.096, 11.875], [8.743, 6.346, 7.75], [9.842, 10.011, 7.672], [10.194, 7.473, 14.06], [4.4, 3.028, 5.412], [8.154, 9.453, 10.234], [3.531, 5.275, 6.806], [5.736, 2.89, 10.33], [2.075, 3.736, 12.166], [7.236, 1.981, 5.661], [2.794, 10.474, 6.324], [9.833, 9.723, 6.072], [7.792, 6.409, 5.222], [7.789, 1.236, 16.379], [7.067, 2.772, 12.849], [3.943, 6.858, 6.432], [9.908, 0.788, 9.984], [7.516, 4.09, 8.845], [0.91, 6.003, 12.31], [2.828, 7.73, 5.619], [3.059, 2.506, 7.447], [2.815, 0.906, 7.677], [6.337, 0.566, 11.473], [2.243, 0.104, 19.802], [2.31, 2.638, 20.023], [7.511, 5.143, 18.043], [2.298, 7.994, 13.393], [0.488, 5.536, 23.348], [5.742, 5.451, 19.851], [9.107, 3.79, 18.296], [0.528, 1.186, 19.631], [2.239, 8.201, 22.243], [7.486, 5.537, 23.348], [0.506, 2.562, 18.142], [0.53, 7.725, 18.047], [7.488, 6.789, 21.764], [5.858, 0.108, 19.837], [9.237, 8.2, 22.246], [5.605, 2.689, 20.148], [7.485, 4.065, 21.96], [5.734, 2.95, 22.25], [0.486, 9.316, 21.96], [9.235, 4.389, 23.775], [7.488, 0.285, 23.354], [7.485, 1.539, 21.772], [7.433, 8.014, 18.224], [0.487, 0.284, 23.354], [5.741, 9.638, 23.775], [2.237, 4.387, 23.777], [2.162, 3.856, 18.293], [3.002, 1.045, 15.263], [7.49, 9.318, 21.957], [8.89, 5.222, 15.28], [7.525, 6.511, 19.627], [0.589, 10.359, 17.865], [5.732, 1.581, 23.726], [7.291, 2.672, 18.353], [2.235, 6.829, 23.715], [0.414, 6.465, 19.635], [5.737, 6.832, 23.718], [3.986, 5.537, 23.346], [5.744, 4.028, 18.371], [3.983, 4.064, 21.958], [9.235, 9.636, 23.778], [9.238, 1.579, 23.726], [2.3, 9.119, 18.242], [9.279, 7.908, 20.017], [5.715, 9.092, 18.501], [2.234, 1.577, 23.728], [9.265, 9.334, 14.207], [5.734, 4.391, 23.772], [4.022, 1.225, 19.675], [5.682, 7.953, 20.145], [4.057, 10.28, 18.093], [2.235, 2.947, 22.253], [0.486, 6.788, 21.762], [3.987, 6.79, 21.762], [2.239, 9.635, 23.773], [9.24, 2.653, 20.055], [9.239, 6.83, 23.72], [2.634, 8.611, 16.271], [2.3, 7.922, 20.0], [0.486, 1.537, 21.771], [0.271, 5.12, 17.736], [3.875, 5.098, 18.162], [9.235, 2.949, 22.252], [3.919, 6.482, 19.687], [3.984, 1.538, 21.77], [5.74, 8.201, 22.244], [5.457, 6.96, 14.692], [3.989, 0.284, 23.353], [3.991, 9.317, 21.959], [9.26, 0.108, 19.723], [7.54, 1.264, 19.702], [0.487, 4.064, 21.96], [1.469, 6.086, 15.025], [8.73, 0.485, 15.276], [5.28, 4.132, 16.27], [0.75, 10.179, 14.624], [7.668, 0.142, 17.7], [2.794, 9.59, 14.58], [4.713, 9.338, 13.961], [4.118, 2.486, 18.069], [3.739, 3.883, 11.084], [0.623, 1.609, 15.752], [10.172, 6.5, 16.027], [4.209, 7.703, 18.078], [9.318, 9.083, 18.185], [2.083, 5.36, 19.783], [6.24, 1.519, 15.983], [9.24, 5.339, 19.837], [8.198, 4.311, 13.578], [9.976, 3.826, 12.896], [4.939, 5.408, 11.323], [2.48, 3.481, 16.328], [3.853, 6.185, 15.923], [9.308, 8.347, 16.256], [4.342, 2.348, 16.034]]}, "structure_after_r2SCAN": {"cell_angstrom": [10.5, 10.5, 29.0], "elements": "O O O Si O Si O Si O O O Si Si O Si O Si O O Si O O O Si Si O O O Si Si O Si O Si O Si O Si O Si O O Si O Si O O O O Si O O O O O O O O O O Si O Si O Si O O O O O Si O O O O O Hf O Hf Hf Hf Hf O O O O Hf O O Hf O O Hf O O Hf O O Hf O O O Hf O O O O Hf O Hf Hf O O O Hf O Hf O Hf O Hf O O Hf O O O O O O O O O O Hf Hf O Hf O Hf O O Hf O O O O O O Zr O O Zr La Zr O Zr O O O Zr O O O La O Zr", "tags": "00010110010111000001011011011100011010101001101101001010110000110101000111112111221121212222221222112111212122122211121211122221211211212212211211111111111111111111111", "positions_angstrom": [[5.747, 2.725, 7.566], [1.735, 3.892, 5.597], [0.318, 4.396, 7.744], [6.61, 2.717, 8.932], [6.294, 5.914, 7.426], [6.366, 6.28, 11.461], [2.642, 4.306, 9.482], [0.259, 4.372, 6.116], [9.318, 0.576, 5.335], [7.373, 9.157, 13.696], [5.131, 6.697, 5.33], [9.647, 9.788, 10.524], [1.119, 4.835, 9.101], [8.659, 2.976, 15.452], [8.843, 1.992, 5.996], [10.344, 5.91, 5.713], [7.461, 5.685, 8.528], [9.013, 8.357, 5.975], [1.593, 8.544, 7.699], [6.784, 10.326, 10.025], [6.5, 4.325, 5.375], [5.693, 9.223, 9.54], [9.695, 9.932, 12.064], [5.953, 2.95, 5.977], [1.509, 8.026, 9.225], [5.995, 7.745, 11.992], [3.918, 0.04, 8.562], [0.209, 4.185, 10.295], [1.251, 7.034, 13.037], [4.234, 8.966, 8.904], [9.634, 3.344, 5.506], [9.035, 6.769, 6.177], [1.346, 0.962, 8.368], [0.717, 4.378, 11.83], [4.724, 2.568, 12.632], [6.416, 5.857, 5.796], [0.293, 8.742, 10.008], [2.049, 9.017, 6.217], [7.09, 1.167, 9.079], [10.226, 0.905, 8.399], [7.034, 6.341, 9.952], [4.352, 7.884, 7.669], [3.193, 3.701, 6.325], [1.219, 6.446, 9.123], [5.917, 8.533, 13.451], [0.735, 9.336, 5.359], [3.002, 8.392, 9.817], [7.366, 5.517, 12.488], [9.304, 1.963, 7.565], [6.114, 2.095, 11.886], [8.743, 6.346, 7.75], [9.842, 10.011, 7.672], [10.334, 7.622, 13.568], [4.4, 3.028, 5.412], [8.123, 9.436, 10.064], [3.531, 5.275, 6.806], [5.691, 2.872, 10.342], [2.15, 3.651, 12.15], [7.236, 1.981, 5.661], [2.794, 10.474, 6.324], [9.833, 9.723, 6.072], [7.792, 6.409, 5.222], [7.756, 1.47, 15.809], [7.374, 2.723, 12.622], [3.943, 6.858, 6.432], [9.885, 0.806, 9.946], [7.516, 4.09, 8.845], [0.994, 5.972, 11.866], [2.828, 7.73, 5.619], [3.059, 2.506, 7.447], [2.815, 0.906, 7.677], [6.289, 0.547, 11.415], [2.319, 0.122, 19.079], [2.324, 2.617, 19.17], [7.488, 5.048, 17.349], [2.334, 8.135, 12.699], [0.539, 5.518, 22.549], [5.77, 5.384, 19.097], [9.207, 3.932, 17.397], [0.574, 1.218, 18.809], [2.29, 8.183, 21.444], [7.538, 5.519, 22.549], [0.513, 2.51, 17.176], [0.578, 7.687, 17.395], [7.539, 6.771, 20.965], [5.901, 0.066, 18.987], [9.288, 8.182, 21.447], [5.787, 2.64, 19.295], [7.536, 4.047, 21.161], [5.785, 2.931, 21.451], [0.537, 9.298, 21.161], [9.287, 4.371, 22.976], [7.54, 0.267, 22.555], [7.536, 1.52, 20.973], [7.462, 7.97, 17.487], [0.538, 0.266, 22.555], [5.793, 9.62, 22.976], [2.288, 4.369, 22.978], [2.229, 3.827, 17.453], [2.979, 1.142, 14.585], [7.541, 9.3, 21.158], [9.112, 5.479, 15.122], [7.533, 6.481, 18.854], [0.598, 10.263, 17.323], [5.783, 1.563, 22.927], [7.405, 2.498, 17.288], [2.286, 6.811, 22.916], [0.538, 6.404, 18.923], [5.788, 6.814, 22.919], [4.037, 5.519, 22.547], [5.77, 3.946, 17.568], [4.035, 4.046, 21.159], [9.286, 9.618, 22.979], [9.29, 1.561, 22.927], [2.316, 9.104, 17.584], [9.307, 7.886, 19.309], [5.73, 9.021, 17.668], [2.285, 1.559, 22.93], [9.292, 9.497, 13.947], [5.785, 4.373, 22.973], [4.085, 1.19, 18.808], [5.707, 7.913, 19.348], [4.056, 10.208, 17.324], [2.286, 2.928, 21.454], [0.538, 6.77, 20.964], [4.038, 6.771, 20.964], [2.29, 9.617, 22.974], [9.251, 2.716, 19.161], [9.29, 6.812, 22.921], [2.48, 8.578, 15.608], [2.328, 7.878, 19.282], [0.538, 1.519, 20.972], [0.525, 5.094, 17.066], [3.966, 5.018, 17.396], [9.286, 2.931, 21.453], [3.988, 6.415, 18.929], [4.035, 1.52, 20.972], [5.791, 8.183, 21.445], [5.587, 7.443, 14.614], [4.04, 0.266, 22.554], [4.043, 9.299, 21.16], [9.288, 0.152, 19.11], [7.575, 1.265, 18.899], [0.538, 4.046, 21.162], [1.659, 6.17, 14.396], [8.93, 0.74, 14.869], [5.487, 4.159, 15.446], [0.8, 10.377, 14.069], [7.75, 0.147, 17.015], [2.747, 9.676, 14.013], [4.699, 9.613, 13.454], [4.221, 2.414, 17.19], [3.819, 3.889, 11.035], [0.71, 2.048, 14.632], [10.497, 6.741, 15.523], [4.181, 7.646, 17.338], [9.313, 9.146, 17.626], [2.206, 5.299, 19.054], [6.239, 1.456, 15.178], [9.302, 5.36, 18.959], [8.288, 4.249, 13.709], [10.13, 3.838, 12.9], [4.914, 5.445, 11.406], [2.644, 3.618, 15.479], [3.983, 6.133, 15.248], [9.406, 8.467, 15.722], [4.477, 2.404, 14.979]]}, "run_times": ["melt and quench of 2 cells with the learned potential PET-MAD, 64 runs (167 atoms): 2,457 to 5,868 s each on 4 vCPUs (AMD EPYC, Intel Xeon).", "r²SCAN relaxation, 128 runs (167 atoms): 83 to 925 s each on 16 vCPUs (AMD EPYC, Intel Xeon).", "HSE06 single point, 4 runs (167 atoms): 431 to 597 s each on 16 vCPUs (AMD EPYC)."]}